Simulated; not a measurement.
{"formula": "Bi6MnTe10", "space_group": "R-3m", "property": "lattice thermal conductivity", "of": {"temperature_K": 600}, "method": {"name": "the phonons' Boltzmann equation with three-phonon, four-phonon and isotope scattering but none by spins, and wave-like tunnelling between branches, on forces from r²SCAN+rVV10", "program": "The DFT code, phono3py 4.13 and FourPhonon 1.3, with our own scripts for the force constants", "known_error": "In our tests near 300 K, some in PBEsol, crystals that were too anharmonic for this method or had imaginary modes came out at 0.3 to 4 times the measured value."}, "notes": ["The crystal is taken as perfectly ordered, and any mixing of its elements on one kind of site, as in a solid solution, would usually lower the conductivity, and greatly if their masses differ widely.", "The forces are those of the ferromagnetic state that was calculated, at 0 K. Heat that the spins carry is left out, and so is their scattering of phonons. That scattering would lower the lattice's part, above all where the spins are disordered. In our test at 300 K, MnF₂, MnO and MnTe, and NiO and Fe₂O₃ with a U, came out at 0.7 to 1.4 times their measured conductivities, but Cr₂O₃ at 3.4 times.", "An element's sites are numbered in the order in which the structure lists them.", "Wavevectors q are in the reciprocal axes of the conventional cell.", "The vibrations are calculated without spin–orbit coupling, which can shift them with such heavy atoms.", "The remaining notes are on the crystal's structure and ground state.", "The ground state's band edges weren't searched for again with spin–orbit coupling, so its gap with that may be too wide. The ground state's two gaps alone don't show whether spin–orbit coupling has inverted the bands.", "Without spin–orbit coupling, the gap in r²SCAN+rVV10 of a compound of Pb, Bi or Po can be far wider than the real one, as it is in PbTe and Bi₂Te₃.", "With spin–orbit coupling a gap in r²SCAN+rVV10 is usually too narrow, unless the bands are inverted, so it needn't be nearer the real one than the gap without.", "r²SCAN+rVV10 can choose the wrong magnetic order, or give one to a crystal that really has none."], "caution": "Some of these results are doubtful; see the notes after them.", "structure": {"cell": {"a": 4.361, "c": 104.449}, "sites": [["Bi", "6c", 0, 0, 0.2368], ["Bi", "6c", 0, 0, 0.2984], ["Bi", "6c", 0, 0, 0.4692], ["Mn", "3a", 0, 0, 0], ["Te", "6c", 0, 0, 0.0513], ["Te", "6c", 0, 0, 0.1162], ["Te", "6c", 0, 0, 0.181], ["Te", "6c", 0, 0, 0.348], ["Te", "6c", 0, 0, 0.4133]], "relaxed_in": "r²SCAN+rVV10", "starting_structure": "a guess, made by putting other elements into another crystal's structure, and relaxing or resizing it with learned potentials"}, "values": {"conductivity_W_per_m_K": null}, "ground_state": {"method": "r²SCAN+rVV10", "program": "dft", "energy_above_hull_meV_per_atom": 4, "magnetic_order": "ferromagnetic", "kind_of_order_is_decided_in_this_method": false}, "notes_on_the_results": {"notes": ["The conductivity isn't settled, since in displacements as large as thermal motion's at 600 K the cubic forces are 30.4% of the harmonic ones, and we trust force constants of the lattice at rest only up to 30%. Its phonons' widths are on average 6.6% of their frequencies. The fitted force constants give no imaginary phonon.", "Much of the heat would pass by tunnelling between modes, which this method overestimates in a crystal of weakly bound layers, chains or molecules. The solution itself came to 0.70 W/(m K), as a mean over directions. That and the figures below may be far off, and count as no values. In our tests, crystals that were too anharmonic mostly came out at 0.4 to 0.9 times their measured conductivities, but CuI at 4 times. The force constants were fitted to the forces in 82 randomly displaced supercells, without the long-range forces of Born charges, which couldn't be calculated.", "By direction, the solution came to 0.85 W/(m K) in the plane of a and b, and 0.40 along c. The lowest isn't settled, since much of it is tunnelling between modes, which this method overestimates across weakly bound layers or chains.", "The heat capacity is 1.22 MJ/(m³ K). In displacements as large as classical thermal motion's, the cubic forces are 30% of the harmonic ones. The strongest bonds set that figure, which says little of a loosely held atom. Over all the modes, most of which carry little heat, the phonons' widths are on average 6.6% of their frequencies, and would be 4.1% without four-phonon scattering. Four-phonon collisions make 13% of the scattering of those that carry the heat.", "Half of the heat is carried by phonons below 30 cm⁻¹, and nine tenths below 80, in a spectrum that reaches 153. Half is carried by free paths of over 9.7 nm, in modes that hold 1.9% of the heat capacity. Half is carried by phonons that are faster than 1.2 km/s, and half by those that live longer than 7.0 ps. These medians follow whichever modes still carry the heat, so more scattering can raise them.", "By frequency, in steps of 20 cm⁻¹ from zero, the shares of the heat are 32, 39, 16, 3, 4 and 4%, with 3% above 120. By branch, counted from the lowest at each wavevector, the first 6 carry 12, 10, 14, 9, 8 and 5%, and the other 45 together 42%.", "These are the 8 modes with the largest shares of the heat on this mesh of 441 wavevectors, each with its number of equivalent wavevectors, its frequency, speed and lifetime, and their joint share: branch 3 at q = (0, 0, 1/3), ×2, 2 cm⁻¹, 2.2 km/s, 930 ps, 3.3%; branch 4 at q = (0, 1/7, 1/3), ×6, 20 cm⁻¹, 1.7 km/s, 10 ps, 1.7%; branch 4 at q = (1/7, 0, 0), ×6, 20 cm⁻¹, 1.7 km/s, 9.8 ps, 1.6%; branch 1 at q = (0, 1/7, 4/3), ×6, 18 cm⁻¹, 1.5 km/s, 13 ps, 1.3%; branch 3 at q = (0, 0, 2/3), ×2, 5 cm⁻¹, 2.2 km/s, 360 ps, 1.3%; branch 6 at q = (0, 0, 4/3), ×2, 11 cm⁻¹, 2.0 km/s, 48 ps, 1.2%; branch 4 at q = (1/7, 0, 1/3), ×6, 21 cm⁻¹, 1.5 km/s, 9.5 ps, 1.2%; branch 3 at q = (0, 1/7, 2/3), ×6, 19 cm⁻¹, 1.4 km/s, 12 ps, 1.1%. The modes nearest Γ also stand for the longer waves that the mesh misses, so their shares, and those of the lowest frequencies, depend on the mesh.", "It would be 13% higher without four-phonon scattering, the same with one isotope of each element, and 1% lower by relaxation times, which treat every collision as resisting the flow. Tunnelling between modes gives 29% of it, or 0.20 W/(m K), which is left out of the shares of the heat above. Our own correction for the longest sound waves, which phono3py's mesh samples poorly, has taken 28% off the conductivity. In grains of 100 nm, whose walls scatter every phonon, it is 0.63 W/(m K), or 90% as much. That includes 0.18 W/(m K) of tunnelling, which was calculated again with the walls' scattering added to the modes' widths. Of the heat in those grains, tunnelling aside, half is carried below 32 cm⁻¹ and nine tenths below 84, and the lowest three branches carry 35%. Tunnelling isn't calculated again for the mean values without four-phonon scattering and with one isotope of each element, but is held at 0.20 W/(m K).", "By the fitted force constants, the lowest optical mode at Γ is 13 cm⁻¹, moving the atoms mostly perpendicular to c, with 52% of its kinetic energy on Bi (29% on Bi2 and 13% on Bi3) and 44% on Te (14% on Te1 and 14% on Te4); and the lowest mode of the waves that double the cell, at q = (0, 0, 3/2), is 7 cm⁻¹, moving the atoms mostly perpendicular to c, with 51% of its kinetic energy on Bi (17% on Bi1 and 17% on Bi3) and 47% on Te. Under 40 cm⁻¹ the fit can be off by tens of cm⁻¹, and can hide a weak instability. A mode can be low because its atoms are heavy, so these shares needn't show which atom is held most loosely.", "At 600 K its phonons are strongly damped. Heat then also shifts their frequencies, which is left out, and can change the value by a third or more.", "A separate calculation of its harmonic spectrum, by frozen waves, found no imaginary mode at its own wavevectors.", "The remaining notes are on the crystal's structure and ground state.", "The magnetic order is undecided, since the lowest states are too close to rank with confidence."]}, "run_times": {"this_property": ["Drawing of randomly displaced supercells: 2 s on 4 vCPUs (AMD EPYC).", "r²SCAN+rVV10 single point, 86 runs (spin-polarised): from 46 s (51 atoms, 8 k-points) to 3.2 min (85 atoms, 12 k-points) on 16 vCPUs, summing to 2.0 h.", "PBEsol+U single point, 4 runs (17 atoms, spin-polarised): from 10 s (25 k-points, light settings) to 23 s (49 k-points) on 4 vCPUs (AMD EPYC), summing to 65 s.", "PBEsol+U single point (17 atoms, 200 k-points, spin-polarised): 29 s on 16 vCPUs (AMD EPYC).", "PBEsol+U search for the lowest filling of the orbitals, 2 runs (17 atoms, 16 k-points, spin-polarised, light settings): 39 to 61 s each on 4 vCPUs (AMD EPYC).", "PBEsol+U relaxation, 2 runs (17 atoms, spin-polarised): 21 s (100 k-points, 4 steps) and 23 s (49 k-points, 8 steps) on 16 vCPUs (AMD EPYC).", "PBEsol+U single point with band energies, 3 runs (17 atoms, 100 k-points, spin-polarised): from 13 s (bands at 3 k-points) to 23 s (bands at 35 k-points) on 16 vCPUs (AMD EPYC), summing to 51 s.", "phono3py and FourPhonon, phonon Boltzmann transport with three-phonon scattering and randomly sampled four-phonon processes, after a fit of force constants to given forces (17 atoms, 441 three-phonon q-points): 6.5 min on 16 vCPUs (AMD EPYC).", "Together these used 34 vCPU-hours."]}}